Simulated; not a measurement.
{"formula": "La2CdRhO6", "space_group": "P2_1/c", "property": "magnetic ground state among collinear orders", "method": {"name": "r²SCAN", "program": "dft", "known_error": "On insulators without a U in our tests, it told rightly whether a magnet has a net moment or is an antiferromagnet in 124 of 135, missed measured ordered moments by 0.4 μB on average, and gave an order to 9 of 22 that really have none. Its competing phases and elements may have used any of our builds. Put on one zero, their energies agreed within 0.13 meV per atom in nine of ten, but about one magnetic run in fifty ended in another state."}, "notes": ["The moments are spins alone, and a site's is that within a sphere whose radius is about 0.4 of its atom's shortest bond. That holds only a third to three quarters of a 4d or 5d ion's spin.", "A label such as O2 counts that element's sites, in the structure's order."], "caution": "Some of these results are doubtful; see the notes after them.", "structure": {"cell": {"a": 5.624, "b": 5.914, "c": 9.884, "beta": 124.53}, "sites": [["La", "4e", 0.2628, 0.0615, 0.7484], ["Cd", "2a", 0, 0, 0], ["Rh", "2d", 0.5, 0, 0.5], ["O", "4e", 0.154, 0.0432, 0.2626], ["O", "4e", 0.2601, 0.6794, 0.0506], ["O", "4e", 0.3879, 0.2173, 0.0614]], "relaxed_in": "r²SCAN", "starting_structure": "a calculated one from the Alexandria database"}, "values": {"magnetic_order": "ferromagnetic", "kind_of_order_is_decided_in_this_method": true, "net_moment_μB_per_formula_unit": 1.0, "magnetisation_T": 0.086, "site_moments_μB": {"Rh": 0.54, "O2": 0.07, "O3": 0.07}, "list_of_orders": [{"order": "parallel spins", "energy_meV_per_magnetic_atom": 0}, {"order": "spins opposed in all of the Rh–Rh pairs at 5.62 Å, half at 5.76 Å and none at 5.91 Å", "energy_meV_per_magnetic_atom": 1.2}, {"order": "spins opposed in none of the Rh–Rh pairs at 5.62 Å, half at 5.76 Å and none at 5.91 Å", "energy_meV_per_magnetic_atom": 2.1}, {"order": "spins opposed in half of the Rh–Rh pairs at 5.62 Å, half at 5.76 Å and half at 5.91 Å", "energy_meV_per_magnetic_atom": 3.2}]}, "ground_state": {"method": "r²SCAN", "program": "dft", "energy_above_hull_meV_per_atom": 9}, "notes_on_the_results": {"notes": ["By their coarse meshes of k-points, the list's energies can be several meV off.", "This is the lowest state found from ten collinear starts. The list's distances and energies, per Rh, are from rougher runs with fewer k-points, on the structure relaxed from parallel spins. With the full k-points, and relaxed only where that promised a gain, the best other state lies 1.3 meV per Rh higher. The list leaves out further states, from +4.2 up.", "Without a U, the gap in r²SCAN of a compound with moments on an open d shell can be several times too narrow.", "The ground state leaves out spin–orbit coupling, which is strong on Rh, and can change or remove the moments, and with them the order and any gap."]}}